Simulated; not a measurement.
{"formula": "SrCa2Se3", "space_group": "P-3m1", "property": "doping limits", "method": {"name": "r²SCAN+rVV10 supercells of the charged native defects, at one k-point, corrected for their size, and set against HSE06's band edges", "program": "VASP 6.6.1, with our DFT code for the band edges and the permittivity, and pydefect 0.10.1 for the correction", "known_error": "Where two crystals' limits differed by 0.75 eV or more, the one with the lower value had reached the higher measured carrier density in 26 of 26 p-type pairs, mostly against three oxides, and 36 of 47 n-type ones, and in wide gaps the limits can be too hopeful by 0.7 eV or more."}, "notes": ["The limits are from vacancies of Sr, Ca and Se; interstitial Sr, Ca and Se; the antisites Se on Sr, Se on Ca, Sr on Se and Ca on Se. Net charges are in brackets, with any spin. With its electrons paired, each is taken at its usual charges, or, if it has none, at growing charges of both signs, up to one that is too great for it, and beyond 4 only as far as its ions' full charges lead. Unpaired electrons are tried where one of those states has a level for them. A listed state needn't be the defect's stable one anywhere in the gap, and at a high charge may include carriers that the host traps beside it. The supercell has 54 atoms, and its images lie 12.8 Å apart. There, at one mean-value k-point, away from Γ, VASP relaxed 70 defect structures with PBEsol, and then, with r²SCAN+rVV10, each defect's best at each charge that it held. A relaxation stops, often at its first step in the second functional, once it is predicted to gain under 4 meV more in the first or 8 meV in the second, and that gain is counted. One that runs out of steps may have up to 50 meV left. The size correction (after Kumagai and Oba) uses a static permittivity of 10.6 to 10.7 by axis.", "A limit is the Fermi level at which the first of these native defects costs nothing, and says nothing of whether a dopant dissolves or is shallow.", "The remaining notes are on the crystal's structure and ground state.", "The gap in r²SCAN+rVV10 is typically 20 to 30% too narrow, by our tests."], "values": {"host_band_gap_eV": 2.97, "p_type_limit_above_valence_band_eV": -0.55, "n_type_limit_below_conduction_band_eV": -1.25, "growth_for_these_limits": "the best for each doping"}, "structure": {"cell": {"a": 4.255, "c": 10.437}, "sites": [["Sr", "1a", 0, 0, 0], ["Ca", "2d", "1/3", "2/3", 0.3388], ["Se", "1b", 0, 0, 0.5], ["Se", "2d", "1/3", "2/3", 0.8217]], "relaxed_in": "r²SCAN+rVV10", "starting_structure": "a calculated one from the Open Quantum Materials Database"}, "ground_state": {"method": "r²SCAN+rVV10", "program": "our DFT code", "energy_above_hull_meV_per_atom": 9, "magnetic_order": "none"}, "notes_on_the_results": {"notes": ["Aligned by the mean electrostatic potential, HSE06's valence-band top lies 0.30 eV below r²SCAN+rVV10's, and its conduction-band bottom 0.20 eV above r²SCAN+rVV10's, whose gap is 2.46 eV with the supercell's settings. The chemical potentials are bounded by the crystal's competing phases, calculated in our DFT code with r²SCAN+rVV10 at 0 K. Any lower form of its own formula is ignored. These energies put the crystal 9 meV per atom above its competing phases of other formulas, which is within the functional's error, so it is taken as level with them, which narrows the chemical potentials' range or fixes them.", "p-type limit: −0.55 eV, counted from the valence-band top into the gap, and so inside the band. Only with the Fermi level there would the Se vacancy (2+) and Se on Ca (2+) cost nothing. This is with chemical potentials, counted from the elements at 0 K, of −4.45 eV for Sr, −4.35 eV for Ca and −0.33 eV for Se, in equilibrium with solid CaSe from the Materials Project and solid SrSe from the Materials Project.", "In that growth, with the Fermi level at the valence-band top, the formation energies, in the order in which the donors would pin it, are 1.09 eV for the Se vacancy (2+), 1.09 eV for Se on Ca (2+), 1.19 eV for Se on Sr (2+), 5.29 eV for Sr on Se (4+), 5.43 eV for Ca on Se (4+), 3.01 eV for interstitial Ca (2+), 1.78 eV for Se on Ca (+, spin 1/2), 1.79 eV for Se on Sr (+, spin 1/2), 5.60 eV for Ca on Se (3+, spin 1/2), 5.90 eV for Sr on Se (3+, spin 1/2), 4.21 eV for interstitial Sr (2+), 2.46 eV for the Se vacancy (+, spin 1/2), 6.95 eV for Ca on Se (2+) and 7.55 eV for Sr on Se (2+). Around the Se vacancy (2+), its 6 nearest Ca (at first 2.98 Å away) move about 0.25 Å outwards.", "n-type limit: −1.25 eV, counted from the conduction-band bottom into the gap, and so inside the band. Only with the Fermi level there would the Sr vacancy (2−) cost nothing. This is with chemical potentials, counted from the elements at 0 K, of −0.10 eV for Sr, 0.00 eV for Ca and −4.67 eV for Se, in equilibrium with elemental Ca, solid CaSe from the Materials Project and solid SrSe from the Materials Project.", "In that growth, with the Fermi level at the conduction-band bottom, the formation energies, in the order in which the acceptors would pin it, are 2.49 eV for the Sr vacancy (2−), 2.73 eV for the Ca vacancy (2−), 9.19 eV for Se on Sr (4−), 10.00 eV for Se on Ca (4−), 8.55 eV for Se on Sr (3−, spin 1/2), 9.16 eV for Se on Ca (3−, spin 1/2), 6.64 eV for interstitial Se (2−), 7.98 eV for Se on Sr (2−), 8.25 eV for Se on Ca (2−), 5.33 eV for the Ca vacancy (−, spin 1/2), 6.83 eV for interstitial Se (−, spin 1/2), 9.48 eV for Se on Sr (−, spin 1/2) and 9.69 eV for Se on Ca (−, spin 1/2). Where a defect costs more at a greater charge, by these energies it never takes that charge with the Fermi level in the gap. Around the Sr vacancy (2−), its 6 nearest Se (at first 3.08 Å away) move about 0.05 Å outwards.", "HSE06 often falls short in a gap this wide. DD-RSH-CAM, a hybrid whose exact exchange follows the crystal's screening in r²SCAN, puts the band edges 3.6 eV apart, by our DFT code and without spin–orbit coupling. With its edges in place of HSE06's, the same defects would give a p-type limit of −0.23 eV and an n-type limit of −0.92 eV. In our tests on four oxides and nitrides, published n-type limits lay within about 0.2 eV of DD-RSH-CAM's, and three p-type ones between the two hybrids'.", "Se on Sr (4+), Se on Sr (3+), Se on Ca (4+) and Se on Ca (3+) are left out, since each doesn't hold that charge here, and takes electrons from the valence band or from distant atoms. The Se vacancy (2−), the Se vacancy (−), Sr on Se (2−), Sr on Se (−), Ca on Se (2−) and Ca on Se (−) are left out, since each doesn't hold that charge here, and gives electrons to the conduction band or to distant atoms. Whether a defect holds a charge was tested only in PBEsol or r²SCAN, so a state that is left out might be held with the Fermi level between r²SCAN's band edge and HSE06's. Both limits lie beyond r²SCAN's own band edges, so such a state could pin the Fermi level sooner. A hole or an electron in a wide orbital that is made of a band's own states is taken to move with that band's edge from r²SCAN to HSE06. The formation energies above include that change, which is 0.30 eV for the Ca vacancy (−, spin 1/2). Far inside a band, a charge state that wasn't calculated can form first. So may one that the defect doesn't hold at the band's edge. Such a limit can therefore be too hopeful, by up to about 1 eV."]}, "run_times": {"this_property": ["Our DFT code, r²SCAN single point, 2 runs (6 atoms): 6 s (81 k-points) and 8 s (243 k-points) on 4 vCPUs (AMD EPYC).", "Our DFT code, r²SCAN single point with band energies, 2 runs (6 atoms, 81 k-points): 7 s (bands at 11 k-points) and 13 s (bands at 58 k-points) on 4 vCPUs (AMD EPYC).", "Our DFT code, HSE06 single point with band energies (6 atoms, 81 k-points, bands at 1 k-point): 24 s on 16 vCPUs (AMD EPYC).", "Our DFT code, r²SCAN single point with band energies (6 atoms, 144 k-points, bands at 4 k-points): 8 s on 4 vCPUs (Intel Xeon).", "Our DFT code, r²SCAN DFPT Γ-point phonons, permittivity and Born charges with their ground state (6 atoms, 81 k-points, further k-points of its own for the field's response): 14 s on 16 vCPUs (AMD EPYC).", "pydefect, finite-size charge corrections, 97 runs: 1 to 3 s each on 4 vCPUs, summing to 3.2 min.", "Our DFT code, r²SCAN DFPT permittivity and Born charges with their ground state (6 atoms, 81 k-points, further k-points of its own for the field's response): 33 s on 4 vCPUs (AMD EPYC).", "Our DFT code, RPA@r²SCAN dielectric matrix at one q-point with its ground state (6 atoms, 4 k-points, 683 empty bands, 150 eV screening cutoff): 10 s on 16 vCPUs (Intel Xeon).", "Our DFT code, DD-RSH-CAM single point (6 atoms, 81 k-points): 26 s on 16 vCPUs (Intel Xeon).", "Our DFT code, DD-RSH-CAM's screened stand-in single point with band energies (6 atoms, 81 k-points, bands at 1 k-point): 21 s on 16 vCPUs (AMD EPYC).", "Its runs, timed or not, include those on the perfect crystal, and any on an element, but not those behind its hull of competing phases."]}}